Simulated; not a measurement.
{"formula": "Cr3(PO4)4", "space_group": "Cccm", "property": "relaxed structure and formation energy", "method": {"name": "r²SCAN+U+rVV10 (U = 1 eV on Cr)", "program": "dft", "known_error": "On oxides and halides with a U in our tests, it missed measured formation enthalpies by 0.03 eV per atom and volumes by 2% on average. Its competing phases and elements may have used any of our builds. Put on one zero, their energies agreed within 0.13 meV per atom in nine of ten, but about one magnetic run in fifty ended in another state."}, "notes": ["A learned potential took the relaxation's first steps, and DFT finished it. No distortion of lower symmetry was looked for, except any that an order of spins or orbitals brings, so the crystal may be unstable against one.", "The hull is built from a list of measured and predicted phases of these elements, in the same method. Most of those were relaxed by a learned potential and then loosely by DFT, which in a few left the potential's cell as it was.", "The energies of the metals with a U, and of O₂, F₂ and Cl₂, each have a shift that is fitted to measured formation enthalpies.", "The states at the Fermi level are averaged over about 0.1 eV.", "A label such as Cr1 counts that element's sites, in the structure's order.", "The formation energy is relative to Cr's fitted energy, black P (measured enthalpies usually start from red P or else from white P, which lies higher) and O₂'s fitted energy.", "r²SCAN+U+rVV10 can choose the wrong magnetic order, or give one to a crystal that really has none."], "caution": "Some of these results are doubtful; see the notes after them.", "values": {"formation_energy_eV_per_atom": -2.142, "energy_above_hull_meV_per_atom": 141, "band_gap_eV": 0.0, "states_at_fermi_level_per_eV_per_atom": 0.31, "unenhanced_sommerfeld_coefficient_mJ_per_K2_per_mol_of_atoms": 0.72, "density_g_per_cm3": 2.86, "volume_Å3_per_atom": 13.53, "magnetic_order": "ferromagnetic", "kind_of_order_is_decided_in_this_method": false, "net_moment_μB_per_formula_unit": 6.0, "dimensions_of_bonding": 2, "is_polar": false, "nearest_neighbours_Å": {"P–O": 1.48, "Cr–O": 1.8}, "neighbours": {"Cr1": "6 O (2 at 1.90 and 4 at 2.01 Å) [CrO₆ octahedron, angles 85 to 95°]", "Cr2": "6 O (2 at 1.80, 2 at 1.93 and 2 at 2.03 Å) [CrO₆ octahedron, uneven bonds, angles 71 to 102°]", "P1 and P2": "4 O at 1.48 to 1.59 Å", "O1, O3 and O5": "1 P at 1.50 to 1.56 Å and 1 Cr at 1.80 to 1.93 Å (P–O–Cr 131 to 143°)", "O2": "1 P at 1.48 Å", "O4": "1 P at 1.59 Å and 2 Cr at 2.01 and 2.03 Å"}, "shortest_distances_of_other_pairs_Å": {"Cr–Cr": 3.56}, "lowest_mixture_of_other_formulas": [{"formula": "CrPO4", "space_group": "Cmcm", "share_of_atoms": 0.522, "formation_energy_eV_per_atom": -2.46, "structure_is_from": "the Materials Project"}, {"formula": "Cr2P4O13", "space_group": "P2_1/c", "share_of_atoms": 0.413, "formation_energy_eV_per_atom": -2.421, "structure_is_from": "the Materials Project"}, {"formula": "O2", "share_of_atoms": 0.065}], "energy_above_that_mixture_meV_per_atom": 141}, "structure": {"cell": {"a": 6.266, "b": 18.852, "c": 10.541}, "sites": [["Cr", "4e", 0.25, 0.25, 0], ["Cr", "8h", 0, 0.1537, 0.25], ["P", "8h", 0, 0.2987, 0.25], ["P", "8l", 0.1643, 0.0863, 0], ["O", "8l", 0.1886, 0.3486, 0], ["O", "8l", 0.234, 0.4848, 0], ["O", "16m", 0.0137, 0.0937, 0.1173], ["O", "16m", 0.0358, 0.2415, 0.1406], ["O", "16m", 0.1942, 0.3431, 0.2746]], "relaxed_in": "r²SCAN+U+rVV10 (U = 1 eV on Cr)", "before_relaxation": {"source": "a calculated one from the Alexandria database", "space_group": "C2/c", "cell": {"a": 20.211, "b": 6.379, "c": 10.764, "beta": 92.11}, "sites": [["Cr", "4c", 0.25, 0.25, 0], ["Cr", "8f", 0.1597, 0.0013, 0.2442], ["P", "8f", 0.0942, 0.1565, 0.9891], ["P", "8f", 0.2037, 0.4988, 0.7466], ["O", "8f", 0.028, 0.2696, 0.9826], ["O", "8f", 0.0973, 0.0152, 0.1069], ["O", "8f", 0.0976, 0.0111, 0.8733], ["O", "8f", 0.1556, 0.3022, 0.9932], ["O", "8f", 0.1617, 0.3065, 0.7199], ["O", "8f", 0.1617, 0.3091, 0.2681], ["O", "8f", 0.243, 0.034, 0.8588], ["O", "8f", 0.2428, 0.036, 0.1408]]}}, "notes_on_the_results": {"notes": ["The crystal's relaxation began in space group C2/c with 46 atoms in the primitive cell, and ended within 0.03 Å of the higher symmetry of space group Cccm.", "Through its 6 O, Cr1 shares corners with 4 Cr (Cr–O–Cr 124°) and 6 P. Through its 6 O, Cr2 shares an edge with 1 P, and corners with 2 Cr (Cr–O–Cr 124°) and 4 P. Through its 4 O, P1 shares an edge with 1 Cr, and corners with 4 Cr. Through its 4 O, P2 shares corners with 3 Cr.", "The strongest bonds, judged by their lengths, form layers, and the shortest contact between those is O–O at 2.97 Å.", "No other structure of this formula was found to lie lower.", "The magnetic order is undecided, since the lowest states are too close to rank with confidence.", "Occupations of the d shells' natural orbitals, out of 1 for each spin, with U = 1 eV on Cr: Cr1, majority 0.98, 0.95, 0.90, 0.32, 0.28 and minority 0.26, 0.22, 0.10, 0.09, 0.07; Cr2, majority 0.95, 0.93, 0.62, 0.37, 0.32 and minority 0.28, 0.27, 0.17, 0.13, 0.12.", "The electrons with a U may settle in several states, and this is the lowest that a search found in this cell.", "Its Fermi level lies about 0.9 eV below a gap of about 1.7 eV, with 6 holes between them for every 46 atoms.", "The crystal comes out as a metal with its U, which suits insulators: a U favours moments, and an order of charges or orbitals that would open a gap can be missed."]}, "run_times": {"relaxation_and_ground_state": ["The learned potential PET-OMat, first guess at the structure, which DFT may not use (46 atoms): 17 s on 4 vCPUs (AMD EPYC).", "r²SCAN+U+rVV10 single point, 46 runs: from 7 s (46 atoms, 10 k-points, spin-polarised, light settings) to 91 s (92 atoms, 24 k-points, spin-polarised, light settings) on 16 vCPUs, summing to 26 min.", "r²SCAN+U+rVV10 search for the lowest filling of the orbitals, 2 runs (46 atoms, 9 k-points, spin-polarised, light settings): 23 to 53 s each on 16 vCPUs (AMD EPYC).", "r²SCAN+U+rVV10 relaxation, 15 runs: from 42 s (46 atoms, 36 k-points, spin-polarised, 2 steps) to 8.7 min (46 atoms, 60 k-points, spin-polarised, 16 steps) on 16 vCPUs (AMD EPYC), summing to 41 min.", "r²SCAN+U+rVV10 single point with band energies, 2 runs (46 atoms, 144 k-points, spin-polarised): 62 s (bands at 5 k-points) and 1.7 min (bands at 112 k-points) on 16 vCPUs (AMD EPYC).", "Together these used 19 vCPU-hours."]}}